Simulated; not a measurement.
{"formula": "CeY3N4", "space_group": "Cmmm", "property": "electric field gradients and quadrupole couplings", "method": {"name": "r²SCAN", "program": "dft", "known_error": "In our tests on 74 crystals, none a known magnet or with a U, 83 quadrupole couplings lay typically 10% from the measured ones, but small ones can be far off, and in four salts with nearly degenerate d orbitals Fe's Mössbauer splittings were mostly 1.6 to 3 times too large."}, "notes": ["The gradients are for atoms at rest. Vzz is the tensor's principal value of largest size. A coupling is the size of eQVzz/h, for the isotope's tabulated quadrupole moment Q (Stone, IAEA, INDC(NDS)-0833, 2021). A site's number counts its element's sites in the structure's order.", "Spin–orbit coupling is left out, which can move the gradients at and beside Ce. In our tests it moved some heavy elements' by next to nothing, and Bi's in Bi₂Se₃ by over half.", "The gradients are those of the magnetic state, whose order, uneven filling of the orbitals or slight distortion can give a site a gradient or an asymmetry that the structure's symmetry forbids. Where it makes a site's atoms differ, the largest is given. An NQR line leaves out the hyperfine field of that order, which would split it.", "The remaining notes are on the crystal's structure and ground state.", "r²SCAN leaves the 4f electron of trivalent Ce at the Fermi level, which can make an insulator a metal. A partly filled 4f shell has several states in r²SCAN, and a calculation can end in one that is up to 0.1 eV per atom above the lowest.", "r²SCAN can give a metal moments that are too large, or that the real one lacks, and can choose the wrong order."], "caution": "Some of these results are doubtful; see the notes after them.", "structure": {"cell": {"a": 6.995, "b": 9.869, "c": 3.494}, "sites": [["Ce", "2a", 0, 0, 0], ["Y", "2b", 0.5, 0, 0], ["Y", "4f", 0.25, 0.25, 0.5], ["N", "4h", 0.2527, 0, 0.5], ["N", "4i", 0, 0.2501, 0]], "relaxed_in": "r²SCAN", "starting_structure": "a calculated one from the Alexandria database"}, "values": {"sites": {"Ce": {"Vzz_1e21_V_per_m2": null}, "Y1": {"Vzz_1e21_V_per_m2": 0.27, "asymmetry": 0.63}, "Y2": {"Vzz_1e21_V_per_m2": 0.27, "asymmetry": 0.74}, "N1": {"Vzz_1e21_V_per_m2": 0.61, "asymmetry": 0.2, "Vzz_axis": "along b (towards a neighbouring Y)", "isotope": "14N", "quadrupole_coupling_size_MHz": 0.303, "highest_NQR_line_MHz": 0.243}, "N2": {"Vzz_1e21_V_per_m2": -0.66, "asymmetry": 0.1, "Vzz_axis": "along b (along its bonds to Ce and Y)", "isotope": "14N", "quadrupole_coupling_size_MHz": 0.326, "highest_NQR_line_MHz": 0.253}}}, "ground_state": {"method": "r²SCAN", "program": "dft", "energy_above_hull_meV_per_atom": 13, "magnetic_order": "antiferromagnetic", "kind_of_order_is_decided_in_this_method": false}, "notes_on_the_results": {"notes": ["In 10²¹ V/m², Vzz comes out as −2.5 (asymmetry 0.40) at Ce. That isn't given as a value, since the f shell may be partly filled, and this calculation can't be relied on for which of its orbitals are filled.", "By Löwdin's projections, N1's p orbital along the axis of Vzz holds 1.40 electrons, and the two across it 1.40 each on average; N2's p orbital along the axis of Vzz holds 1.41 electrons, and the two across it 1.42 each on average. These counts move charge from anions to cations, so they compare only between sites with like neighbours, and to about 0.03 electron. In our tests an imbalance of under 0.2 electron followed the gradient poorly.", "At Y1 and Y2, a coarser mesh of k-points may change the gradient by up to a quarter, or by 0.04 × 10²¹ V/m² where it is small.", "The remaining notes are on the crystal's structure and ground state.", "The magnetic order is undecided, since the lowest states are too close to rank with confidence."]}, "run_times": {"this_property": ["r²SCAN single point with electric field gradients, 2 runs (16 atoms, spin-polarised): 56 s (384 k-points) and 1.7 min (770 k-points) on 16 vCPUs (Intel Xeon).", "r²SCAN single point (16 atoms, 396 k-points, spin-polarised): 66 s on 16 vCPUs (Intel Xeon).", "Together these used 60 vCPU-minutes."]}}